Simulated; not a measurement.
{"formula": "CaZr4O9", "space_group": "C2/m", "property": "refractive index and optical absorption", "method": {"name": "r²SCAN by independent particles, moved to HSE06's gap, without excitons, local fields, phonons or spin–orbit coupling", "program": "dft", "known_error": "In our tests on 54 crystals with direct gaps over 1.2 eV, it missed the refractive index measured below the gap by 3% on average, while Abbe numbers were about a quarter too high, and absorption near the edge was often only half the measured."}, "notes": ["The onsets share the error of HSE06's gap. In our tests on 150 semiconductors to which it gave 1 to 4 eV, HSE06 missed the measured gap by 0.3 eV on average, and was up to about 1 eV too narrow in ionic ones.", "The remaining notes are on the crystal's structure and ground state.", "The gap in r²SCAN is typically 20 to 30% too narrow, by our tests."], "structure": {"cell": {"a": 32.681, "b": 3.473, "c": 6.134, "beta": 92.28}, "sites": [["Ca", "2a", 0, 0, 0], ["Ca", "2d", 0, 0.5, 0.5], ["Zr", "4i", 0.0873, 0, 0.6688], ["Zr", "4i", 0.1919, 0, 0.3962], ["Zr", "4i", 0.2934, 0, 0.1161], ["Zr", "4i", 0.3951, 0, 0.8257], ["O", "4i", 0.0263, 0, 0.6928], ["O", "4i", 0.0727, 0, 0.0606], ["O", "4i", 0.1286, 0, 0.3949], ["O", "4i", 0.182, 0, 0.7578], ["O", "4i", 0.2301, 0, 0.1196], ["O", "4i", 0.2842, 0, 0.4764], ["O", "4i", 0.3314, 0, 0.8397], ["O", "4i", 0.39, 0, 0.1828], ["O", "4i", 0.4318, 0, 0.5612]], "relaxed_in": "r²SCAN", "starting_structure": "a calculated one from the Alexandria database"}, "values": {"refractive_index_at_long_wavelengths": 2.06, "electronic_permittivity": 4.23, "refractive_index_at_589_nm": 2.1, "refractive_index_at_589_nm_by_polarisation": {"at 31° from c": 2.05, "at 29° from a": 2.11, "along b": 2.13}, "birefringence_at_long_wavelengths": 0.076, "birefringence_at_589_nm": 0.083, "abbe_number": 38, "onset_of_direct_absorption_at_1_per_μm_eV": 3.89, "onset_above_band_gap_eV": 0.43, "onset_of_direct_absorption_at_10_per_μm_eV": 6.1, "direct_absorption_at_589_nm_per_μm": 0, "efficiency_of_an_ideal_solar_cell_0.5_μm_thick_by_direct_absorption_percent": 0.4}, "ground_state": {"method": "r²SCAN", "program": "dft", "energy_above_hull_meV_per_atom": 102, "magnetic_order": "none"}, "notes_on_the_results": {"notes": ["Every transition is moved up by 1.08 eV, which makes the least direct gap 3.46 eV, as in HSE06. That is also its band gap.", "The transition across r²SCAN's least direct gap, at Γ, is weak: its Kane energy 2|p|²/m is 0.06 eV, as a mean over polarisations. The first transition at that point whose mean Kane energy is 1 eV or more lies 2.61 eV higher.", "Direct absorption that is under 1 per μm, but can still matter in a thick piece, begins at the least direct gap of 3.46 eV.", "Some polarisation reaches 1 per μm at 3.85 eV, and at 4.34 eV all of them do, a spread of 0.48 eV. The first polarisation lies along b and the last at 32° from c, 90° apart. In between, the strongest absorption falls back to 1.5 per μm, at 4.29 eV.", "Up to 10 eV, the mean ε₂, smoothed, has a peak of 5.8 at 7.9 eV.", "The remaining notes are on the crystal's structure and ground state.", "Another structure of this formula, one from the Materials Project in space group C2/c, lies 98 meV per atom below the crystal."]}, "run_times": {"this_property": ["HSE06 single point with band energies (28 atoms, 49 k-points, bands at 5 k-points): 59 s on 16 vCPUs (AMD EPYC).", "r²SCAN single point with independent-particle optics, 2 runs (28 atoms, 64 k-points): 19 s (1 k-point for the optics, 89 empty bands) and 5.5 min (128 empty bands) on 16 vCPUs (AMD EPYC).", "Together these used 1.8 vCPU-hours."]}}